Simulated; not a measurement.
{"formula": "Nb2V2Mo3", "space_group": "C2/m", "property": "plasma frequency and Fermi velocity", "method": {"name": "r²SCAN", "program": "The DFT code and BoltzTraP2 26.3.1", "known_error": "In our tests on 28 metals, its plasma frequencies missed the measured ones by 13% in the median and were mostly too high, most of all in the magnets Fe and FeSn, at 1.7 and 2.6 times the measured."}, "notes": ["The sums over the Fermi surface are at 300 K, without spin–orbit coupling. The plasma frequency is Drude's, unscreened. All electrons are taken to have one mean free path λ, which isn't calculated. Correlations that make electrons heavier are left out."], "caution": "Some of these results are doubtful; see the notes after them.", "values": {"plasma_frequency_eV": 5.64, "rms_fermi_velocity_1e5_m_per_s": 5.04, "resistivity_times_mean_free_path_1e-16_ohm_m2": 8.54, "lowest_plasma_frequency_eV": 4.81, "highest_plasma_frequency_eV": 6.83, "resistivity_times_mean_free_path_along_best_axis_1e-16_ohm_m2": 6.11, "resistivity_times_mean_free_path_along_worst_axis_1e-16_ohm_m2": 11.2}, "structure": {"cell": {"a": 18.007, "b": 4.361, "c": 2.785, "beta": 95.2}, "sites": [["Nb", "4i", 0.29, 0, 0.8512], ["V", "4i", 0.4345, 0, 0.2939], ["Mo", "2a", 0, 0, 0], ["Mo", "4i", 0.1376, 0, 0.4201]], "relaxed_in": "r²SCAN", "starting_structure": "a calculated one from the Alexandria database"}, "ground_state": {"method": "r²SCAN", "program": "dft", "energy_above_hull_meV_per_atom": 54, "magnetic_order": "none"}, "notes_on_the_results": {"notes": ["The plasma frequency is 6.83 eV normal to the ab plane, 5.05 along b and 4.81 along a, with a root mean square of 5.64. On their own k-mesh, these sums have 0.74 states per eV and atom at the Fermi level.", "The resistivity times λ is 6.11 × 10⁻¹⁶ Ω m² normal to the ab plane, 10.2 along b and 11.2 along a, with a harmonic mean of 8.54.", "A check of the slopes at some points suggests that the interpolation makes the plasma frequency about 4% too low."]}, "run_times": {"this_property": ["r²SCAN single point with band energies, 17 runs (7 atoms, 405 k-points): from 9 s (bands at 190 k-points) to 30 s (bands at 1,297 k-points) on 16 vCPUs, summing to 4.5 min.", "BoltzTraP2, band interpolation and Boltzmann transport, 3 runs (7 atoms, 8 bands): from 8 s (190 irreducible k-points) to 14 s (1,357 irreducible k-points) on 4 vCPUs (AMD EPYC), summing to 30 s.", "BoltzTraP2, band interpolation and Boltzmann transport, 2 runs (7 atoms, 8 bands): 45 s (3,892 irreducible k-points) and 7.8 min (11,408 irreducible k-points) on 32 vCPUs.", "Together these used 5.8 vCPU-hours."]}}